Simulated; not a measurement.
{"material": "Mo(110) on Si₃N₄(10−10) (α-silicon nitride structure)", "family": "metal films on covalent crystals", "design": {"metal": "Mo(110)", "substrate": "alpha-Si3N4(10-10)"}, "interface": "Mo(110) on Si₃N₄(10−10) (α-silicon nitride structure)", "metal_structure": "bcc", "model": "A clean film on a clean face, at 0 K. It is strained to a common cell with at least six of its atoms to a layer, and never to a smaller one or a multiple of that, even where the two lattices match, so it usually meets the face at many different sites. The work of adhesion is the work to part them, or twice the metal's surface energy if that is less. The contact angle follows from it by the Young–Dupré equation.", "method": "r²SCAN+rVV10 with PAW, in the DFT code. The learned potential PET-MAD searched for the face's reconstruction and the film's placing, and DFT relaxed the lowest that it found, with the ceramic's lower half held and the film's outer layers rigid. There is no dipole correction. The search had left different reconstructions on the slab's top and its underside, and the film was laid on each. The first is the top's, and the second is the underside's, copied to the top. The work is counted from the more stable interface, which is the first, to the lower of the two bare slabs and of the two free films. The structures, the distances and the work before the sides relax are that interface's. The ceramic's surface energy is that of a slab with the lower of those two reconstructions on both sides, by r²SCAN+rVV10, with its own PAW datasets and a smooth cutoff centred on 510 eV. Each material's crystal, the ceramic's surface energy and the metal's were calculated once beforehand, and aren't among this design's timed runs. The crystals are from the DFT code, and a surface energy whose method isn't given above is from the DFT code.", "check_against_measurements": {"summary": "This method failed its check. The work of adhesion was compared with published wetting, mostly read at second hand. Nearly all is of liquid drops, whose works were divided by 0.78, the median ratio of the liquids' measured tensions to the calculated surface energies. On 27 pairs, changes were 0.65 J/m² off, where 0.45 was allowed and predicting none gives 0.61, and the values were 0.7 J/m² too high on average, perhaps because the measured faces were oxidised. Changes of metal on one crystal were 0.44 off, against 0.70, and changes of crystal 0.92, against 0.36. The angle was not scored, and the height and the barrier are unchecked. Only six of the listed crystals were compared, and no film of Sb, Bi or a compound.", "properties": {}}, "caution": "Some of these results are doubtful; see the notes after them.", "work_of_adhesion_J_per_m2": 3.04, "work_to_part_J_per_m2": 3.04, "work_to_part_before_sides_relax_J_per_m2": 4.2, "work_to_part_by_PET_MAD_J_per_m2": null, "given_back_as_sides_relax_J_per_m2": null, "contact_angle_degrees": 96, "metal_surface_energy_J_per_m2": 3.37, "ceramic_surface_energy_mean_of_both_faces_J_per_m2": 2.9, "first_layer_above_highest_ceramic_atom_angstrom": 1.82, "first_layer_to_nearest_ceramic_atom": {"Mo–Si": {"least_angstrom": 2.5, "mean_angstrom": 2.69, "film_atoms": 6, "film_atoms_near_the_least": 5, "near_means_within_angstrom": 0.35}, "Mo–N": {"least_angstrom": 2.11, "mean_angstrom": 2.51, "film_atoms": 6, "film_atoms_near_the_least": 4, "near_means_within_angstrom": 0.35}}, "in_the_top_angstrom_of_a_cell_of_the_bare_face": "5 N and 3 Si, for the reconstruction under the film", "area_angstrom2": 43.5, "film_principal_strains": [0.0311, 0.0055], "angle_as_laid_between_film_shortest_in_plane_bond_and_face_shortest_repeat_degrees": 0.0, "k_mesh": [5, 3, 1], "electron_barrier_with_HSE06_edges_eV": 3.56, "ceramic_HSE06_gap_on_its_mesh_eV": 6.14, "barrier_range_over_the_middle_atoms_eV": 0.57, "barrier_definition": "The bulk's HSE06 conduction edge, lined up on the electrostatic potential at the slab's middle atoms, less the slab's r²SCAN+rVV10 Fermi level. The range is the span of those atoms' line-ups. That span is between single sites of a thin, relaxed slab, and isn't the mean's error. In 173 test designs the innermost atoms alone moved the mean by at most about 0.25 eV.", "crystals": ["Si₃N₄ is indexed in P31c, with a = 7.742 Å, c = 5.614 Å, as DFT relaxed it. It started from the Materials Project's entry mp-2245, which PET-MAD relaxed first."], "structure_relaxed_by_PET_MAD": {"cell_angstrom": [[0.0, 5.614, 0.0], [-7.742, 0.0, 0.0], [0.0, 0.0, 31.507]], "elements": ["Si", "Si", "N", "N", "N", "N", "N", "Si", "Si", "Si", "Si", "N", "N", "N", "N", "N", "N", "Si", "Si", "Si", "Si", "N", "N", "N", "N", "N", "Si", "Si", "Si", "Si", "N", "N", "N", "N", "N", "Si", "Si", "Si", "Si", "N", "N", "N", "N", "N", "N", "Si", "Si", "Si", "Si", "N", "N", "N", "N", "N", "Si", "Si", "Mo", "Mo", "Mo", "Mo", "Mo", "Mo", "Mo", "Mo", "Mo", "Mo", "Mo", "Mo", "Mo", "Mo", "Mo", "Mo", "Mo", "Mo", "Mo", "Mo", "Mo", "Mo", "Mo", "Mo"], "positions_angstrom": [[-2.397, 2.64, 6.534], [-4.316, 4.49, 6.71], [-6.486, 2.674, 5.5], [-5.366, 0.078, 5.989], [-3.924, 2.968, 5.928], [-1.309, 1.409, 6.053], [-1.311, 3.94, 6.152], [-0.106, 2.694, 6.346], [-1.415, 5.501, 6.854], [-6.213, 0.022, 7.577], [-5.227, 1.82, 6.013], [-3.04, 5.444, 7.486], [-5.354, 4.26, 8.086], [-0.1, 5.583, 8.052], [-7.652, 2.735, 8.14], [-5.274, 1.491, 8.033], [-2.644, 2.432, 8.268], [-3.626, 1.061, 8.594], [-6.079, 2.876, 8.725], [-1.23, 2.677, 9.21], [-0.337, 5.523, 9.775], [-1.194, 1.302, 10.279], [-1.208, 4.09, 10.213], [-3.872, 0.802, 10.279], [-6.017, 2.644, 10.432], [-6.566, 5.425, 10.652], [-5.442, 1.1, 10.974], [-2.522, 1.1, 11.358], [-6.393, 3.907, 11.523], [-1.587, 3.883, 11.896], [-2.731, 2.615, 12.211], [-2.206, 5.414, 12.461], [-7.751, 3.574, 12.552], [-5.078, 1.323, 12.659], [-5.117, 4.117, 12.686], [-4.194, 2.742, 13.152], [-5.188, 5.544, 13.643], [-2.257, 5.548, 14.182], [-7.557, 3.908, 14.233], [-6.736, 5.448, 14.405], [-1.449, 4.123, 14.776], [-3.881, 5.573, 14.754], [-3.928, 2.781, 14.896], [-1.455, 1.354, 14.741], [-6.754, 2.646, 15.141], [-7.56, 1.115, 15.203], [-2.274, 2.755, 15.469], [-5.263, 2.762, 16.035], [-4.09, 5.524, 16.447], [-5.097, 1.277, 16.986], [-5.264, 4.288, 16.939], [0.005, 0.508, 16.828], [-2.146, 2.441, 17.15], [-2.679, 5.257, 17.267], [-1.546, 0.875, 17.455], [-6.286, 5.627, 17.55], [-2.639, 5.14, 19.367], [-2.558, 8.078, 19.293], [-5.108, 7.108, 19.384], [-7.775, 6.151, 19.519], [-5.201, 4.229, 19.385], [-7.77, 8.964, 19.497], [-1.304, 4.235, 21.57], [-1.34, 7.049, 21.562], [-3.893, 6.153, 21.532], [-6.456, 5.238, 21.577], [-3.898, 8.957, 21.556], [-6.465, 8.033, 21.546], [-2.603, 5.205, 23.784], [-2.603, 8.012, 23.784], [-5.184, 7.076, 23.784], [-7.764, 6.14, 23.784], [-5.184, 4.269, 23.784], [-7.764, 8.947, 23.784], [-1.312, 4.269, 26.007], [-1.312, 7.076, 26.007], [-3.893, 6.14, 26.007], [-6.474, 5.204, 26.007], [-3.893, 8.947, 26.007], [-6.474, 8.012, 26.007]]}, "structure_relaxed_by_DFT": {"cell_angstrom": [[0.0, 5.614, 0.0], [-7.742, 0.0, 0.0], [0.0, 0.0, 31.507]], "elements": ["Si", "Si", "N", "N", "N", "N", "N", "Si", "Si", "Si", "Si", "N", "N", "N", "N", "N", "N", "Si", "Si", "Si", "Si", "N", "N", "N", "N", "N", "Si", "Si", "Si", "Si", "N", "N", "N", "N", "N", "Si", "Si", "Si", "Si", "N", "N", "N", "N", "N", "N", "Si", "Si", "Si", "Si", "N", "N", "N", "N", "N", "Si", "Si", "Mo", "Mo", "Mo", "Mo", "Mo", "Mo", "Mo", "Mo", "Mo", "Mo", "Mo", "Mo", "Mo", "Mo", "Mo", "Mo", "Mo", "Mo", "Mo", "Mo", "Mo", "Mo", "Mo", "Mo"], "positions_angstrom": [[-2.397, 2.64, 6.534], [-4.316, 4.49, 6.71], [-6.486, 2.674, 5.5], [-5.366, 0.078, 5.989], [-3.924, 2.968, 5.928], [-1.309, 1.409, 6.053], [-1.311, 3.94, 6.152], [-0.106, 2.694, 6.346], [-1.415, 5.501, 6.854], [-6.213, 0.022, 7.577], [-5.227, 1.82, 6.013], [-3.04, 5.444, 7.486], [-5.354, 4.26, 8.086], [-0.1, 5.583, 8.052], [-7.652, 2.735, 8.14], [-5.274, 1.491, 8.033], [-2.644, 2.432, 8.268], [-3.626, 1.061, 8.594], [-6.079, 2.876, 8.725], [-1.23, 2.677, 9.21], [-0.337, 5.523, 9.775], [-1.194, 1.302, 10.279], [-1.208, 4.09, 10.213], [-3.872, 0.802, 10.279], [-6.017, 2.644, 10.432], [-6.566, 5.425, 10.652], [-5.442, 1.1, 10.974], [-2.522, 1.1, 11.358], [-6.393, 3.907, 11.523], [-1.588, 3.884, 11.898], [-2.732, 2.615, 12.205], [-2.21, 5.414, 12.459], [-7.75, 3.584, 12.549], [-5.078, 1.321, 12.653], [-5.115, 4.116, 12.68], [-4.194, 2.741, 13.149], [-5.187, 5.543, 13.64], [-2.256, 5.551, 14.183], [-7.555, 3.915, 14.232], [-6.738, 5.456, 14.395], [-1.448, 4.125, 14.769], [-3.881, 5.573, 14.745], [-3.927, 2.775, 14.888], [-1.457, 1.363, 14.728], [-6.752, 2.653, 15.134], [-7.561, 1.126, 15.188], [-2.274, 2.759, 15.468], [-5.26, 2.754, 16.034], [-4.094, 5.525, 16.444], [-5.113, 1.261, 16.97], [-5.259, 4.282, 16.918], [0.005, 0.519, 16.799], [-2.149, 2.451, 17.16], [-2.674, 5.26, 17.252], [-1.54, 0.874, 17.464], [-6.315, 5.593, 17.562], [-2.646, 5.144, 19.354], [-2.557, 8.1, 19.271], [-5.114, 7.117, 19.348], [-7.756, 6.191, 19.521], [-5.207, 4.208, 19.354], [-7.749, 8.975, 19.446], [-1.295, 4.243, 21.541], [-1.337, 7.079, 21.545], [-3.881, 6.154, 21.508], [-6.456, 5.231, 21.567], [-3.893, 8.955, 21.534], [-6.464, 8.041, 21.526], [-2.598, 5.213, 23.733], [-2.598, 8.02, 23.733], [-5.178, 7.085, 23.733], [-7.759, 6.149, 23.733], [-5.178, 4.278, 23.733], [-7.759, 8.956, 23.733], [-1.308, 4.277, 25.956], [-1.308, 7.084, 25.956], [-3.888, 6.149, 25.956], [-6.469, 5.213, 25.956], [-3.888, 8.956, 25.956], [-6.469, 8.02, 25.956]]}, "notes_on_the_results": {"warnings": ["The film lies on a reconstruction that, when bare, is 0.28 J/m² above the other. The work to part assumes that the face has time to rebuild as it's bared, and would be 3.32 J/m² if it hadn't. A film that is laid cold may stay on the lower reconstruction, where it takes 2.32 J/m² to part.", "The face's reconstructions come from short searches, so the film or the bare face may prefer yet another."], "why_null": "work_to_part_by_PET_MAD_J_per_m2 and given_back_as_sides_relax_J_per_m2 weren't calculated for the slabs that give the work to part."}, "run_times": ["search of a film's placings with PET-MAD (80 atoms): 60 s on 16 vCPUs (AMD EPYC).", "r²SCAN+rVV10 relaxation of a slab, 5 runs (24 to 80 atoms): 58 to 295 s each on 16 vCPUs (Intel Xeon).", "r²SCAN+rVV10 single point of a bare slab, 2 runs (56 atoms): 14 s each on 16 vCPUs (AMD EPYC, Intel Xeon).", "r²SCAN+rVV10 single point of a bare film in the DFT code, 2 runs (24 atoms): 42 to 43 s each on 16 vCPUs (Intel Xeon).", "r²SCAN+rVV10 single point of a joined cell, 2 runs (80 atoms): 45 to 92 s each on 16 vCPUs (Intel Xeon).", "r²SCAN+rVV10 single point of a crystal (28 atoms): 23 s on 16 vCPUs (Intel Xeon).", "HSE06 single point of a crystal (28 atoms): 81 s on 16 vCPUs (Intel Xeon).", "search of a film's placings with PET-MAD (80 atoms): 51 s on 16 vCPUs (Intel Xeon).", "r²SCAN+rVV10 relaxation of a joined cell (80 atoms): 122 s on 16 vCPUs (AMD EPYC).", "r²SCAN+rVV10 relaxation of a bare slab, 2 runs (56 atoms): 57 to 141 s each on 16 vCPUs (AMD EPYC, Intel Xeon).", "r²SCAN+rVV10 relaxation of a bare film in the DFT code, 2 runs (24 atoms): 95 to 286 s each on 16 vCPUs (Intel Xeon)."]}